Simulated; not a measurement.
{"formula": "Ba2La2NiW2O12", "space_group": "R-3m", "property": "refractive index and optical absorption", "method": {"name": "r²SCAN+U by independent particles, moved to HSE06's gap, without excitons, local fields, phonons or spin–orbit coupling", "program": "dft", "known_error": "We have no test on magnets, and in our tests on 54 other crystals with direct gaps over 1.2 eV, it missed the refractive index measured below the gap by 3% on average."}, "notes": ["In a magnet one shift for all transitions is crude, and those within an ion's own shell, which colour many such crystals, are missing. If p, d or f levels of W form a band edge, spin–orbit coupling mixes them, which can brighten a weak or forbidden transition, though not one that parity forbids, and can shrink the spread between polarisations. r²SCAN+U misplaces the f levels of La, so the transitions from or to them are unreliable.", "The onsets share the error of HSE06's gap. In our tests on 44 magnetic insulators of 3d metals, HSE06 missed the measured gap, mostly an edge of absorption, by 0.7 eV on average, and was usually too wide.", "Coordinates of k are in the reciprocal axes of the conventional cell.", "The remaining notes are on the crystal's structure and ground state.", "In our tests on oxides of divalent Mn or Ni, the gap in r²SCAN with a U was mostly too narrow, by up to 1.8 eV.", "r²SCAN+U can choose the wrong magnetic order, or give one to a crystal that really has none."], "caution": "The crystal's structure or ground state is in some doubt; see the notes after the results.", "structure": {"cell": {"a": 5.651, "c": 27.442}, "sites": [["Ba", "6c", 0, 0, 0.1329], ["La", "6c", 0, 0, 0.2939], ["Ni", "3a", 0, 0, 0], ["W", "6c", 0, 0, 0.4188], ["O", "18h", 0.1554, 0.8446, 0.6282], ["O", "18h", 0.1677, 0.8323, 0.2157]], "relaxed_in": "r²SCAN+U (U = 2.4 eV on Ni and 3 eV on W)", "starting_structure": "a calculated one from the Materials Project"}, "values": {"refractive_index_at_long_wavelengths": 2.16, "electronic_permittivity": 4.69, "refractive_index_at_589_nm": 2.22, "refractive_index_at_589_nm_by_polarisation": {"across c": 2.25, "along c": 2.17}, "birefringence_at_long_wavelengths": 0.065, "birefringence_at_589_nm": 0.075, "abbe_number": 28, "onset_of_direct_absorption_at_1_per_μm_eV": 4.22, "onset_above_band_gap_eV": 0.13, "onset_of_direct_absorption_at_10_per_μm_eV": 5.0, "direct_absorption_at_589_nm_per_μm": 0, "efficiency_of_an_ideal_solar_cell_0.5_μm_thick_by_direct_absorption_percent": 0.0}, "ground_state": {"method": "r²SCAN+U", "program": "dft", "energy_above_hull_meV_per_atom": 20, "magnetic_order": "ferromagnetic", "kind_of_order_is_decided_in_this_method": false}, "notes_on_the_results": {"notes": ["Every transition is moved up by 0.88 eV, which makes the least direct gap 4.10 eV, as in HSE06. That is also its band gap, to within 0.02 eV.", "The transition across r²SCAN+U's least direct gap, at the zone-boundary point k = (0.5, 0, 0.5), is forbidden or nearly so: its Kane energy 2|p|²/m is under 0.01 eV. The first transition at that point whose mean Kane energy is 1 eV or more lies 1.54 eV higher.", "Some polarisation reaches 1 per μm at 4.20 eV, and at 4.62 eV all of them do, a spread of 0.43 eV. By axis, it is first reached at 4.20 eV across c and 4.62 eV along c.", "Up to 11 eV, the mean ε₂, smoothed, has peaks of 0.85 at 4.4 eV, 8.3 at 6.2 eV and 4.9 at 10.2 eV.", "The remaining notes are on the crystal's structure and ground state.", "The magnetic order is undecided, since the lowest states are too close to rank with confidence."]}, "run_times": {"this_property": ["HSE06 single point with band energies (19 atoms, 25 k-points, bands at 4 k-points, spin-polarised): 42 s on 16 vCPUs (AMD EPYC).", "r²SCAN+U single point with independent-particle optics, 2 runs (19 atoms, 196 k-points, spin-polarised): 36 s (1 k-point for the optics, 79 empty bands) and 19 min (105 empty bands) on 16 vCPUs (AMD EPYC).", "Together these used 5.5 vCPU-hours."]}}